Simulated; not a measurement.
{"material": "amorphous As₂₀Ge₂₀Se₃₃Te₂₇", "nominal_atomic_percent": {"As": 20.0, "Ge": 20.0, "Se": 33.0, "Te": 27.0}, "how_its_cells_were_made": "A learned potential (a NEP) cooled 6 melts of about 100 atoms (starting temperature 1200 K) at 0.7 K/ps, under 0.3 GPa, and another, PET-MAD, annealed them. VASP, in r²SCAN+rVV10 without spin, then relaxed each glass's atoms and volume at 0 K. The melts were cooled under a load, which was chosen to bring six trial glasses near their measured densities. So fast a quench leaves more disorder than a real glass has, and the composition may really crystallise or unmix.", "cell": "Number 1 of 6. One cell's values scatter about the glass's.", "atoms_in_the_cell": {"As": 20, "Ge": 20, "Se": 33, "Te": 27}, "structure": {"method": "A learned potential's quench, last relaxed in r²SCAN+rVV10 by our DFT code.", "cubic_cell_side_angstrom": 14.734, "positions_angstrom": {"As": [[5.67, 8.3, 10.68], [4.88, 8.09, 14.03], [4.76, 4.14, 7.21], [5.05, 6.27, 8.55], [7.12, 1.65, 0.6], [5.25, 10.69, 11.4], [7.22, 4.1, 7.03], [4.14, 6.88, 11.92], [13.8, 3.42, 4.24], [7.54, 6.0, 8.64], [3.9, 1.9, 2.93], [8.3, 4.8, 10.74], [3.3, 8.07, 5.84], [2.93, 11.34, 10.73], [7.0, 7.96, 12.74], [5.84, 12.33, 5.42], [7.34, 13.82, 4.13], [1.13, 1.1, 10.84], [5.65, 7.77, 6.67], [4.24, 0.86, 5.19]], "Ge": [[8.91, 1.39, 11.7], [13.19, 3.49, 11.49], [9.67, 8.31, 1.04], [5.89, 14.12, 9.7], [1.62, 8.18, 8.83], [14.02, 0.76, 7.59], [9.69, 1.28, 4.03], [1.67, 8.04, 2.63], [11.21, 3.1, 1.93], [2.69, 1.21, 8.9], [0.24, 10.6, 3.62], [11.37, 6.78, 12.82], [11.42, 10.39, 3.57], [13.64, 11.8, 6.54], [12.47, 2.69, 7.5], [10.61, 10.43, 12.72], [1.83, 4.46, 1.75], [7.99, 9.6, 3.91], [8.99, 12.45, 10.23], [9.31, 0.08, 7.63]], "Se": [[6.64, 1.04, 5.35], [12.42, 8.93, 12.98], [1.44, 1.47, 6.87], [8.96, 8.77, 5.8], [9.25, 3.59, 3.15], [14.04, 14.67, 9.82], [1.94, 10.31, 1.98], [10.09, 6.2, 0.02], [1.83, 7.41, 11.1], [1.06, 11.78, 5.48], [3.96, 13.99, 8.31], [10.71, 13.82, 9.31], [5.77, 10.5, 3.84], [0.61, 3.44, 10.47], [9.32, 11.42, 2.98], [14.64, 8.3, 4.22], [11.8, 0.98, 2.77], [9.51, 10.16, 10.58], [3.88, 13.34, 4.43], [7.6, 7.98, 2.16], [7.1, 12.28, 8.79], [2.14, 6.43, 7.27], [13.1, 11.83, 2.74], [12.85, 14.06, 6.16], [12.77, 4.78, 2.55], [13.11, 4.6, 6.26], [0.67, 2.48, 1.04], [10.27, 2.11, 6.58], [3.63, 7.06, 3.68], [13.43, 5.56, 12.66], [4.75, 10.46, 13.74], [11.58, 8.32, 2.43], [9.03, 10.18, 14.46]], "Te": [[11.52, 10.17, 6.14], [11.33, 3.44, 9.68], [6.64, 5.82, 5.14], [13.94, 11.32, 9.11], [4.1, 4.7, 0.42], [6.56, 2.14, 12.8], [1.37, 4.73, 4.3], [0.93, 6.64, 0.56], [10.54, 2.82, 14.1], [6.37, 3.9, 1.77], [8.52, 13.45, 12.66], [9.3, 12.98, 5.67], [6.83, 5.3, 12.83], [9.93, 6.88, 10.68], [11.4, 12.88, 12.82], [3.08, 10.24, 8.34], [12.8, 1.56, 13.23], [13.81, 8.63, 8.68], [5.36, 13.68, 12.18], [0.42, 12.7, 12.85], [1.24, 9.96, 12.18], [2.77, 14.09, 14.01], [5.04, 0.13, 1.35], [0.56, 13.53, 0.87], [7.5, 1.44, 9.2], [1.39, 0.97, 2.96], [4.16, 3.18, 9.65]]}}, "density": {"method": "The volume that VASP's r²SCAN+rVV10 gave after the learned potential's quench.", "known_error": "It was about 4% under the measured density in 32 chalcogenide glasses and films.", "g_per_cm3": 4.67}, "thermal_conductivity": {"method": "Calculated by the harmonic theory of Allen and Feldman, in r²SCAN+rVV10 without spin, by our plane-wave PAW DFT code. That relaxed the cell's atoms again at its volume, to 0.003 eV/Å, and found its force constants by perturbation theory, at 300 eV and Γ. They were interpolated to 4×4×4 wavevectors, with the long-ranged forces of the Born charges. A mode's diffusivity sums its couplings to the others by the heat flux, and we gave that sum's delta function a Gaussian's standard deviation of 0.36 meV, which is four spacings of the lower half of the modes. The modes have Bose–Einstein statistics, and the structure is frozen at every temperature. Anharmonicity, the long free paths of sound waves, any electrons' heat and a film's interfaces are left out.", "known_error": "It usually reads low, and it failed its check on changes. For about 35 chalcogenide glasses and films at room temperature, it gave a median of about 0.75 of the measured value, and 0.6 to 1.15 for eight in ten. Most bulk selenides read about 0.7, as did Ge₂Sb₂Te₅, the best-measured film, while one laboratory's films and two Te-rich glasses mostly read high. It followed the changes among bulk Ge–Ga–Se glasses, but among like tellurides it did worse than assuming none. Other temperatures are unchecked, and many such glasses soften or crystallise below 600 K.", "at_300_k_w_per_m_k": 0.133, "along_x_y_and_z_at_300_k_w_per_m_k": [0.135, 0.14, 0.125], "by_temperature_w_per_m_k": {"100 K": 0.122, "150 K": 0.128, "200 K": 0.131, "250 K": 0.133, "300 K": 0.133, "400 K": 0.134, "500 K": 0.135, "600 K": 0.135}}, "dielectric_response": {"method": "Perturbation theory in r²SCAN+rVV10 by our DFT code, on one shifted k-point, with the ions' part from the harmonic modes at Γ. One soft mode can dominate that part in a cell.", "known_error": "These weren't checked against measurements, and defect levels in a quenched cell's gap can inflate them. In 99 chalcogenide cells the electronic constant was a median 6% above that of a method in VASP, and the static one 9%. In this cell, the program warned that the k-points may be too few for this response.", "electronic_dielectric_constant": 11.5, "static_dielectric_constant": 18.0, "mean_born_charges_e": {"As": 0.8, "Ge": 2.36, "Se": -1.48, "Te": -0.54}}, "run_times": ["r²SCAN+rVV10 relaxation, perturbation theory with a field and Allen–Feldman sums in our DFT code (100 atoms): 1,161 s on 16 vCPUs (AMD EPYC)."]}